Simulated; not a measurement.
{"formula": "MgTi2Pt3", "space_group": "Cmmm", "property": "Bader charges", "method": {"name": "r²SCAN, with Bader's analysis of the density", "program": "our DFT code", "known_error": "In our tests on over 100 crystals, our DFT code's and VASP's mean charges of an element differed by 0.01 e in the median, and by about 0.3 e at most, in perchlorates, where our DFT code's match a calculation with all the electrons."}, "notes": ["Sites are numbered by element in the order of the structure's list, and are given only where an element's atoms differ by 0.05 e or more.", "A Bader charge is not an oxidation state: in a salt it's usually smaller, and in an alloy it also counts how the atoms share the space.", "Our own script averages the atoms' charges, and gives any maximum of the density on a bond between two like atoms of a non-metal or metalloid to those atoms.", "Electrons between the atoms, as in an electride, count as an atom's unless the density has a maximum there.", "The values leave out spin–orbit coupling.", "The remaining notes are on the crystal's structure and ground state.", "r²SCAN can give a metal moments that are too large, or that the real one lacks, and can choose the wrong order."], "caution": "The crystal's structure or ground state is in some doubt; see the notes after the results.", "structure": {"cell": {"a": 4.074, "b": 12.192, "c": 7.455}, "sites": [["Mg", "4i", 0, 0.3295, 0], ["Ti", "2a", 0, 0, 0], ["Ti", "2d", 0, 0, 0.5], ["Ti", "4j", 0, 0.3355, 0.5], ["Pt", "4l", 0, 0.5, 0.2403], ["Pt", "8n", 0, 0.1639, 0.2524]], "relaxed_in": "r²SCAN", "starting_structure": "a calculated one from the Alexandria database"}, "values": {"mean_charges_e": {"Mg": 1.6, "Ti": 1.47, "Pt": -1.52}, "charges_of_unlike_sites_e": {"Ti1": 1.54, "Ti2": 1.44, "Ti3": 1.46, "Pt1": -1.47, "Pt2": -1.54}, "mean_basin_volumes_Å3": {"Mg": 5.1, "Ti": 9.7, "Pt": 22.7}}, "ground_state": {"method": "r²SCAN", "program": "our DFT code", "energy_above_hull_meV_per_atom": 32, "magnetic_order": "antiferromagnetic", "kind_of_order_is_decided_in_this_method": false}, "notes_on_the_results": {"notes": ["The remaining notes are on the crystal's structure and ground state.", "The magnetic order is undecided, since the lowest states are too close to rank with confidence."]}, "run_times": {"this_property": ["Our DFT code, r²SCAN single point with Bader charges (24 atoms, 288 k-points, spin-polarised): 83 s on 16 vCPUs (AMD EPYC)."]}}